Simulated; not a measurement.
{"formula": "NaLiFe2Cl8", "space_group": "I-4m2", "property": "relaxed structure and formation energy", "method": {"name": "r²SCAN+U+rVV10 (U = 2.5 eV on Fe)", "program": "dft", "known_error": "On oxides and halides with a U in our tests, it missed measured formation enthalpies by 0.03 eV per atom and volumes by 2% on average. Its competing phases and elements may have used any of our builds. Put on one zero, their energies agreed within 0.13 meV per atom in nine of ten, but about one magnetic run in fifty ended in another state."}, "notes": ["A learned potential took the relaxation's first steps, and DFT finished it. No distortion of lower symmetry was looked for, except any that an order of spins or orbitals brings, so the crystal may be unstable against one.", "The hull is built from a list of measured and predicted phases of these elements, in the same method. Most of those were relaxed by a learned potential and then loosely by DFT, which in a few left the potential's cell as it was.", "The energies of the metals with a U, and of O₂, F₂ and Cl₂, each have a shift that is fitted to measured formation enthalpies.", "A label such as Fe1 counts that element's sites, in the structure's order.", "The formation energy is relative to bcc Na, bcc Li, Fe's fitted energy and Cl₂'s fitted energy.", "Our list of phases has no other structure of this formula, so none was compared.", "In our tests on five chlorides and bromides, the gap in r²SCAN with a U was up to 1.5 eV too narrow.", "r²SCAN+U+rVV10 can choose the wrong magnetic order, or give one to a crystal that really has none."], "structure": {"cell": {"a": 8.728, "c": 7.959}, "sites": [["Na", "2a", 0, 0, 0], ["Li", "2c", 0, 0.5, 0.25], ["Fe", "2b", 0, 0, 0.5], ["Fe", "2d", 0, 0.5, 0.75], ["Cl", "8i", 0.2015, 0, 0.6684], ["Cl", "8i", 0.3033, 0, 0.0777]], "relaxed_in": "r²SCAN+U+rVV10 (U = 2.5 eV on Fe)", "before_relaxation": {"source": "a calculated one from the Alexandria database", "space_group": "I-4m2", "cell": {"a": 9.076, "c": 7.942}, "sites": [["Na", "2a", 0, 0, 0], ["Li", "2c", 0, 0.5, 0.25], ["Fe", "2b", 0, 0, 0.5], ["Fe", "2d", 0, 0.5, 0.75], ["Cl", "8i", 0.195, 0, 0.6673], ["Cl", "8i", 0.3103, 0, 0.0766]]}}, "values": {"formation_energy_eV_per_atom": -1.328, "energy_above_hull_meV_per_atom": 68, "band_gap_eV": 2.71, "gap_is_direct": false, "least_direct_gap_eV": 2.75, "density_g_per_cm3": 2.33, "volume_Å3_per_atom": 25.26, "magnetic_order": "ferrimagnetic", "kind_of_order_is_decided_in_this_method": true, "net_moment_μB_per_formula_unit": 0.0, "dimensions_of_bonding": 3, "is_polar": false, "nearest_neighbours_Å": {"Fe–Cl": 2.2, "Li–Cl": 2.68, "Na–Cl": 2.72}, "neighbours": {"Na": "8 Cl (4 at 2.72 and 4 at 3.17 Å)", "Li": "8 Cl (4 at 2.68 and 4 at 3.12 Å) [distorted LiCl₈ triangular dodecahedron]", "Fe1": "4 Cl at 2.21 Å [FeCl₄ tetrahedron, angles 105 to 112°]", "Fe2": "4 Cl at 2.20 Å [FeCl₄ tetrahedron, angles 103 to 113°]", "Cl1": "1 Fe at 2.21 Å, 1 Li at 2.68 Å and 1 Na at 3.17 Å", "Cl2": "1 Fe at 2.20 Å, 1 Na at 2.72 Å and 1 Li at 3.12 Å"}, "shortest_distances_of_other_pairs_Å": {"Na–Fe": 3.98, "Li–Fe": 3.98}, "lowest_mixture_of_other_formulas": [{"formula": "FeCl3", "space_group": "R-3", "share_of_atoms": 0.667, "formation_energy_eV_per_atom": -1.054, "structure_is_from": "the Materials Project"}, {"formula": "LiCl", "space_group": "Fm-3m", "share_of_atoms": 0.167, "formation_energy_eV_per_atom": -2.07, "structure_is_from": "the Materials Project"}, {"formula": "NaCl", "space_group": "Fm-3m", "share_of_atoms": 0.167, "formation_energy_eV_per_atom": -2.091, "structure_is_from": "the Materials Project"}], "energy_above_that_mixture_meV_per_atom": 68}, "notes_on_the_results": {"notes": ["Through its 8 Cl, Na shares edges with 4 Li and 2 Fe, and corners with 4 Fe. Through its 8 Cl, Li shares edges with 4 Na and 2 Fe, and corners with 4 Fe. Through its 4 Cl, Fe1 shares edges with 2 Na, and corners with 4 Li. Through its 4 Cl, Fe2 shares edges with 2 Li, and corners with 4 Na.", "Its opposed Fe moments are equal, as in an antiferromagnet, and it counts as ferrimagnetic only because no symmetry relates their sites.", "Occupations of the d shells' natural orbitals, out of 1 for each spin, with U = 2.5 eV on Fe: Fe1, majority 1.00 × 5 and minority 0.24 × 2, 0.23, 0.14, 0.13; Fe2, majority 1.00 × 3, 0.99 × 2 and minority 0.25 × 2, 0.22, 0.13 × 2.", "The band gap is indirect, from the zone-boundary point k = (0.5, 0, 0.5) to Γ. Both edges of the gap belong to the spin of the negative moments. The least direct gap within one spin lies at the zone-boundary point k = (0.5, 0, 0.5). Here k is in the reciprocal axes of the conventional cell."]}, "run_times": {"relaxation_and_ground_state": ["The learned potential PET-OMat, first guess at the structure, which DFT may not use (12 atoms): 6 s on 4 vCPUs (AMD EPYC).", "r²SCAN+U+rVV10 single point, 7 runs (spin-polarised): from 12 s (12 atoms, 3×3×3 k-mesh, light settings) to 40 s (12 atoms, 32 k-points) on 4 vCPUs (Intel Xeon), summing to 2.9 min.", "r²SCAN+U+rVV10 single point, 7 runs (spin-polarised): from 8 s (24 atoms, 16 k-points, light settings) to 31 s (24 atoms, 72 k-points) on 16 vCPUs (Intel Xeon), summing to 1.8 min.", "r²SCAN+U+rVV10 relaxation (12 atoms, 3×3×3 k-mesh, spin-polarised, 6 steps): 13 s on 16 vCPUs (Intel Xeon).", "r²SCAN+U+rVV10 single point (12 atoms, 3×3×3 k-mesh, light settings): 35 s on 4 vCPUs (Intel Xeon).", "r²SCAN+U+rVV10 single point with band energies, 2 runs (12 atoms, 144 k-points, spin-polarised): 18 s (bands at 37 k-points) and 19 s (bands at 27 k-points) on 16 vCPUs (Intel Xeon).", "Together these used 57 vCPU-minutes."]}}